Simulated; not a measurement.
{"formula": "ZrNbAl2", "space_group": "P4/mmm", "property": "plasma frequency and Fermi velocity", "method": {"name": "r²SCAN", "program": "The DFT code and BoltzTraP2 26.3.1", "known_error": "In our tests on 28 metals, its plasma frequencies missed the measured ones by 13% in the median and were mostly too high, most of all in the magnets Fe and FeSn, at 1.7 and 2.6 times the measured."}, "notes": ["BoltzTraP2 interpolated the bands from 252 irreducible k-points. The sums over the Fermi surface are at 300 K, without spin–orbit coupling. The plasma frequency is Drude's, unscreened. All electrons are taken to have one mean free path λ, which isn't calculated. Correlations that make electrons heavier are left out."], "values": {"plasma_frequency_eV": 5.59, "rms_fermi_velocity_1e5_m_per_s": 6.58, "resistivity_times_mean_free_path_1e-16_ohm_m2": 10.8, "lowest_plasma_frequency_eV": 5.56, "highest_plasma_frequency_eV": 5.66, "resistivity_times_mean_free_path_along_best_axis_1e-16_ohm_m2": 9.89, "resistivity_times_mean_free_path_along_worst_axis_1e-16_ohm_m2": 11.4}, "structure": {"cell": {"a": 4.144, "c": 4.172}, "sites": [["Zr", "1a", 0, 0, 0], ["Nb", "1c", 0.5, 0.5, 0], ["Al", "2e", 0, 0.5, 0.5]], "relaxed_in": "r²SCAN", "starting_structure": "a calculated one from the Alexandria database"}, "ground_state": {"method": "r²SCAN", "program": "dft", "energy_above_hull_meV_per_atom": 103, "magnetic_order": "none"}, "notes_on_the_results": {"notes": ["The plasma frequency is 5.56 eV in the ab plane and 5.66 along c, with a root mean square of 5.59. On their own k-mesh, these sums have 0.49 states per eV and atom at the Fermi level.", "The resistivity times λ is 11.4 × 10⁻¹⁶ Ω m² in the ab plane and 9.89 along c, with a harmonic mean of 10.8."]}, "run_times": {"this_property": ["r²SCAN single point with band energies, 3 runs (4 atoms, 588 k-points): from 7 s (bands at 112 k-points) to 9 s (bands at 320 k-points) on 4 vCPUs (Intel Xeon), summing to 24 s.", "BoltzTraP2, band interpolation and Boltzmann transport, 2 runs (4 atoms, 4 bands): 9 s (252 irreducible k-points) and 10 s (112 irreducible k-points) on 4 vCPUs (AMD EPYC).", "Together these used 2.9 vCPU-minutes."]}}